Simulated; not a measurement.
{"material": "amorphous SiO₂/largely crystalline HfO₂ with an oxide layer of 75% Sn and 25% Ag", "family": "dipole layers between amorphous silica and largely crystalline hafnia", "design": {"dopant": "Sn", "codopant": "Ag", "share": 25}, "added_cations_1e14_per_cm2": {"Ag": 1.81, "Sn": 5.44}, "method": "Learned potentials made this structure. NEP89 quenched the two films, and PET-MAD relaxed them, and then, with every mass set to 25 u, melted the middle of the stack at 5000 K, held it at 3200 K for 4.5 ps, cooled it to 1400 K in 9 ps and then to 100 K, and relaxed it. r²SCAN at 500 eV (PAW, Γ point, dipole correction) then relaxed it for up to 12 steps, towards 0.12 eV/Å. Atoms tagged 0 stayed where the potentials put them, and those tagged 2 moved as one body. The undoped stacks' and crystalline oxides' values were calculated beforehand in the DFT code, with the same PAW files. A threshold shift is the vacuum step of a blank, which is the same stack with a layer of HfO₂, less this stack's.", "check_against_measurements": "This method missed its check: for six elements, differences between mean shifts were 0.32 V off, where 0.25 was allowed and predicting no change gives 0.44. That supports a large change's direction, and not its size. The other quantities are unchecked. No measured shift was compared for Ag. No measured shift was compared for Sn.", "limits": "There is no silicon channel, gate metal or fixed charge, and the layer was put at the interface by hand. The potentials have no explicit long-range electrostatics. PET-MAD's energies favour large dipoles more than r²SCAN's do, so it probably exaggerates differences between layers. The slab's free faces can set its gap. The melt's height is fixed by an assumed volume for each oxide, which the added thickness mostly repeats.", "note": "This is one small glass. Its step scatters from glass to glass by 0.6 to 1.2 V, depending on the layer, so only the mean of many is a prediction. A state's shares are as the DFT code divides it among the atoms, and another division would give other shares.", "zero_of_the_shifts": "The blank only adds HfO₂ to HfO₂, which should shift nothing, yet its vacuum step lies 0.26 ± 0.05 V from that of the stack with no layer, for an unknown cause. So the zero of these shifts is unsure by about that much, and those from the blank were mostly more negative than the measured ones. This layer's mean shift is negative from the blank and positive from the stack with no layer, so the calculation doesn't show which way it moves a threshold.", "threshold_shift_of_all_cells_V": {"mean": -0.268, "standard_error": 0.071, "cells": 116, "mean_from_the_stack_with_no_layer": 0.018}, "r2SCAN": {"vacuum_step_hafnia_less_silica_eV": -1.09, "slab_gap_eV": 1.95, "highest_filled_state_shares": {"Si": 0.0, "O": 0.41, "Hf": 0.01, "Ag": 0.56, "Sn": 0.01}, "lowest_empty_state_shares": {"Si": 0.06, "O": 0.52, "Hf": 0.01, "Ag": 0.05, "Sn": 0.37}, "threshold_shift_V": -0.436, "largest_force_left_eV_per_angstrom": 0.08, "dopants": {"Ag": {"effective_coordination_number": 3.31, "oxygen_bond_angstrom": 2.295, "share_of_its_oxygens_on_Si": 0.88, "share_of_its_oxygens_on_Hf": 0.12}, "Sn": {"effective_coordination_number": 4.82, "oxygen_bond_angstrom": 2.031, "share_of_its_oxygens_on_Si": 0.52, "share_of_its_oxygens_on_Hf": 0.44}}, "Si_O_Si_bridges": 41, "oxygens_on_one_Si": 14, "O_O_bonds": 0}, "structure_from_the_learned_potentials": {"cell_angstrom": [10.5, 10.5, 29.0], "elements": "Si Si O O Si O Si O Si Si O O O O O O Si O O Si O O Si O O O O O Si O O O O Si O O Si Si O O Si O Si Si O O Si Si O O O O O O Si O O O O O O O Si O O Si O Si Si O O Si O O O Hf Hf O Hf Hf O Hf Hf O O O O O O Hf O O O O O O O O O Hf Hf O O O Hf Hf O O O Hf O O O O Hf O Hf O O Hf Hf O Hf Hf Hf Hf O O O O O Hf O Hf O O O O O Hf O O O Hf Ag O Sn Ag Sn Sn O O O Sn O O O O O O Sn O O Sn O", "tags": "101011110001111000100001101100000001100111100011101010011100011000010001112212221112122122111221222121121112122221211122121121211122221121211122111111111111111111111", "positions_angstrom": [[9.863, 4.978, 10.432], [3.743, 7.962, 6.066], [8.595, 9.368, 19.684], [6.683, 7.696, 7.961], [0.122, 7.405, 14.268], [1.29, 7.879, 9.421], [6.378, 9.918, 11.895], [2.712, 5.647, 9.134], [7.82, 4.75, 7.119], [2.595, 2.684, 7.396], [5.491, 1.182, 6.232], [9.638, 2.701, 13.162], [3.8, 2.886, 12.56], [6.485, 0.978, 12.408], [6.218, 9.867, 10.247], [7.615, 5.301, 8.638], [2.109, 6.927, 8.376], [10.08, 1.79, 8.232], [6.487, 6.436, 10.493], [6.416, 6.373, 8.846], [4.412, 10.348, 8.194], [3.906, 3.559, 7.715], [4.159, 0.345, 6.658], [7.927, 5.847, 12.873], [5.934, 4.448, 12.156], [9.396, 4.462, 6.956], [4.919, 9.552, 12.594], [1.478, 1.333, 13.108], [6.806, 7.455, 6.349], [1.114, 6.364, 7.244], [6.284, 1.548, 8.729], [2.072, 2.208, 8.832], [2.573, 7.153, 5.214], [4.028, 4.717, 8.836], [5.128, 5.672, 8.183], [0.129, 3.981, 9.445], [10.128, 7.942, 9.435], [6.64, 1.864, 7.163], [7.368, 5.939, 6.094], [3.367, 5.43, 12.451], [2.043, 1.92, 14.547], [8.38, 4.43, 10.916], [9.281, 9.157, 12.083], [9.496, 8.738, 6.421], [3.752, 9.564, 5.766], [1.523, 3.654, 6.722], [0.019, 1.529, 12.414], [0.541, 2.404, 9.369], [4.348, 4.128, 10.27], [0.493, 5.216, 5.026], [7.679, 9.005, 12.286], [6.892, 3.44, 6.886], [3.596, 1.184, 14.626], [9.544, 8.254, 7.982], [1.056, 6.641, 5.652], [9.679, 6.459, 9.844], [9.665, 9.041, 10.499], [0.271, 1.783, 10.829], [3.296, 7.754, 7.63], [2.926, 1.389, 6.505], [8.011, 1.134, 6.766], [1.795, 3.531, 14.495], [4.33, 4.235, 11.896], [10.473, 7.84, 5.469], [5.292, 7.533, 5.734], [9.605, 1.288, 6.738], [10.063, 10.273, 6.356], [5.27, 0.463, 9.464], [0.107, 3.94, 6.018], [7.954, 8.522, 5.879], [10.096, 2.412, 5.63], [7.121, 5.318, 11.535], [2.742, 5.464, 16.498], [9.123, 10.446, 17.413], [1.984, 4.051, 22.157], [8.704, 0.55, 23.539], [7.016, 2.486, 18.451], [4.702, 7.556, 21.963], [3.457, 0.552, 23.548], [6.118, 2.302, 22.438], [1.703, 6.998, 14.069], [2.068, 9.114, 18.662], [1.922, 2.484, 18.481], [9.954, 4.055, 21.953], [0.622, 2.395, 20.272], [9.953, 0.553, 21.956], [4.753, 2.306, 23.915], [5.974, 7.806, 18.385], [4.703, 0.556, 21.961], [0.87, 5.802, 22.438], [1.967, 9.223, 16.683], [6.385, 0.517, 18.452], [8.19, 4.148, 18.242], [9.952, 7.554, 21.954], [1.983, 7.554, 22.158], [6.208, 9.773, 16.225], [10.001, 2.305, 23.913], [7.561, 9.303, 23.962], [7.56, 5.798, 23.968], [4.861, 0.664, 16.412], [6.118, 9.302, 22.44], [10.133, 8.594, 15.225], [0.531, 4.01, 18.133], [2.31, 2.303, 23.974], [9.66, 7.538, 19.737], [9.887, 0.469, 19.737], [8.522, 5.846, 20.024], [2.311, 9.303, 23.973], [0.624, 9.255, 20.267], [3.455, 7.553, 23.55], [7.232, 0.552, 22.147], [4.703, 4.06, 21.963], [1.983, 0.553, 22.16], [5.906, 9.336, 20.42], [0.87, 2.302, 22.442], [0.573, 7.572, 18.274], [7.035, 5.931, 18.458], [5.606, 5.828, 20.221], [10.002, 9.299, 23.913], [8.707, 7.549, 23.54], [9.717, 4.08, 19.733], [7.56, 2.3, 23.962], [4.75, 0.429, 19.818], [4.704, 7.742, 19.896], [0.869, 9.302, 22.442], [1.687, 5.841, 18.201], [7.233, 4.053, 22.148], [3.393, 2.076, 19.861], [6.16, 5.591, 16.666], [1.03, 1.355, 15.7], [7.23, 7.55, 22.155], [3.455, 4.052, 23.549], [10.002, 5.8, 23.91], [8.706, 4.05, 23.538], [8.393, 7.415, 17.973], [0.994, 0.592, 18.407], [4.752, 5.803, 23.925], [8.674, 2.088, 19.586], [2.31, 5.803, 23.969], [4.425, 3.851, 20.01], [0.573, 5.763, 20.182], [5.591, 4.018, 18.437], [4.754, 9.305, 23.919], [6.116, 5.8, 22.446], [2.02, 7.045, 11.588], [2.818, 4.468, 19.148], [4.737, 4.116, 16.534], [6.767, 6.115, 14.716], [0.279, 10.12, 16.331], [7.404, 9.257, 17.841], [0.242, 5.099, 11.803], [10.111, 7.932, 12.776], [6.002, 2.348, 16.549], [4.458, 1.059, 12.539], [3.823, 0.069, 17.997], [3.37, 2.666, 17.041], [3.076, 7.246, 18.803], [9.949, 5.945, 14.704], [4.229, 1.054, 10.53], [4.583, 4.614, 14.651], [2.736, 5.292, 14.442], [5.927, 2.313, 20.274], [9.734, 0.122, 12.597], [9.54, 4.649, 13.292], [3.416, 9.389, 20.167]]}, "structure_after_r2SCAN": {"cell_angstrom": [10.5, 10.5, 29.0], "elements": "Si Si O O Si O Si O Si Si O O O O O O Si O O Si O O Si O O O O O Si O O O O Si O O Si Si O O Si O Si Si O O Si Si O O O O O O Si O O O O O O O Si O O Si O Si Si O O Si O O O Hf Hf O Hf Hf O Hf Hf O O O O O O Hf O O O O O O O O O Hf Hf O O O Hf Hf O O O Hf O O O O Hf O Hf O O Hf Hf O Hf Hf Hf Hf O O O O O Hf O Hf O O O O O Hf O O O Hf Ag O Sn Ag Sn Sn O O O Sn O O O O O O Sn O O Sn O", "tags": "101011110001111000100001101100000001100111100011101010011100011000010001112212221112122122111221222121121112122221211122121121211122221121211122111111111111111111111", "positions_angstrom": [[9.918, 5.0, 10.41], [3.743, 7.962, 6.066], [8.912, 9.584, 19.664], [6.683, 7.696, 7.961], [0.283, 7.484, 14.248], [1.306, 7.894, 9.41], [6.452, 9.966, 11.886], [2.713, 5.647, 9.135], [7.82, 4.75, 7.119], [2.595, 2.684, 7.396], [5.491, 1.182, 6.232], [9.754, 2.762, 13.188], [3.895, 2.938, 12.548], [6.546, 1.039, 12.358], [6.251, 9.879, 10.243], [7.615, 5.301, 8.638], [2.109, 6.927, 8.376], [10.08, 1.79, 8.232], [6.537, 6.45, 10.492], [6.416, 6.373, 8.846], [4.412, 10.348, 8.194], [3.906, 3.559, 7.715], [4.159, 0.345, 6.658], [8.06, 5.869, 12.818], [6.049, 4.436, 12.116], [9.396, 4.462, 6.956], [5.004, 9.604, 12.608], [1.61, 1.437, 13.042], [6.806, 7.455, 6.349], [1.114, 6.364, 7.244], [6.284, 1.548, 8.729], [2.072, 2.208, 8.832], [2.573, 7.153, 5.214], [4.028, 4.717, 8.836], [5.128, 5.672, 8.183], [0.169, 4.011, 9.403], [10.148, 7.967, 9.435], [6.64, 1.864, 7.163], [7.368, 5.939, 6.094], [3.522, 5.497, 12.438], [2.182, 2.04, 14.477], [8.448, 4.427, 10.869], [9.368, 9.22, 12.087], [9.496, 8.738, 6.421], [3.752, 9.564, 5.766], [1.523, 3.654, 6.722], [0.113, 1.59, 12.413], [0.544, 2.429, 9.355], [4.403, 4.144, 10.259], [0.493, 5.216, 5.026], [7.766, 9.082, 12.291], [6.892, 3.44, 6.886], [3.727, 1.289, 14.576], [9.544, 8.254, 7.982], [1.056, 6.641, 5.652], [9.697, 6.488, 9.851], [9.714, 9.082, 10.496], [0.284, 1.829, 10.821], [3.296, 7.754, 7.63], [2.926, 1.389, 6.505], [8.011, 1.134, 6.766], [1.936, 3.654, 14.461], [4.444, 4.275, 11.879], [10.473, 7.84, 5.469], [5.292, 7.533, 5.734], [9.605, 1.288, 6.738], [10.063, 10.273, 6.356], [5.284, 0.455, 9.459], [0.107, 3.94, 6.018], [7.954, 8.522, 5.879], [10.096, 2.412, 5.63], [7.22, 5.328, 11.505], [3.012, 5.617, 16.478], [9.394, 10.619, 17.362], [2.3, 4.27, 22.135], [9.02, 0.769, 23.517], [7.309, 2.683, 18.418], [5.018, 7.775, 21.942], [3.773, 0.771, 23.527], [6.434, 2.521, 22.416], [1.85, 7.049, 14.026], [2.381, 9.341, 18.645], [2.215, 2.701, 18.501], [10.27, 4.274, 21.931], [0.932, 2.621, 20.257], [10.269, 0.772, 21.935], [5.069, 2.525, 23.893], [6.259, 8.015, 18.345], [5.019, 0.775, 21.939], [1.186, 6.021, 22.417], [2.275, 9.457, 16.653], [6.733, 0.719, 18.491], [8.471, 4.354, 18.215], [10.268, 7.773, 21.932], [2.299, 7.773, 22.137], [6.444, 10.024, 16.226], [10.317, 2.524, 23.891], [7.877, 9.522, 23.941], [7.876, 6.017, 23.946], [5.05, 0.869, 16.348], [6.434, 9.521, 22.419], [10.395, 8.676, 15.24], [0.817, 4.227, 18.121], [2.626, 2.522, 23.952], [9.966, 7.759, 19.715], [10.19, 0.678, 19.734], [8.827, 6.059, 19.982], [2.627, 9.522, 23.951], [0.941, 9.471, 20.248], [3.771, 7.772, 23.529], [7.548, 0.771, 22.125], [5.019, 4.279, 21.941], [2.299, 0.772, 22.139], [6.212, 9.532, 20.397], [1.186, 2.521, 22.42], [0.867, 7.798, 18.241], [7.333, 6.142, 18.428], [5.921, 6.034, 20.175], [10.318, 9.518, 23.891], [9.022, 7.768, 23.518], [10.008, 4.285, 19.704], [7.875, 2.519, 23.94], [5.07, 0.634, 19.805], [5.003, 7.949, 19.874], [1.185, 9.521, 22.42], [1.982, 6.058, 18.206], [7.549, 4.272, 22.126], [3.713, 2.283, 19.833], [6.407, 5.775, 16.641], [1.164, 1.467, 15.608], [7.545, 7.769, 22.133], [3.771, 4.271, 23.528], [10.318, 6.019, 23.888], [9.022, 4.269, 23.516], [8.676, 7.636, 17.958], [1.283, 0.807, 18.394], [5.068, 6.022, 23.903], [8.992, 2.304, 19.546], [2.626, 6.022, 23.948], [4.732, 4.061, 19.994], [0.885, 5.988, 20.154], [5.859, 4.199, 18.396], [5.07, 9.524, 23.897], [6.432, 6.019, 22.424], [2.126, 7.072, 11.57], [3.118, 4.664, 19.122], [4.987, 4.283, 16.518], [7.052, 6.135, 14.702], [0.53, 10.23, 16.304], [7.672, 9.476, 17.815], [0.326, 5.122, 11.762], [10.204, 8.004, 12.786], [6.244, 2.517, 16.53], [4.527, 1.103, 12.515], [4.14, 0.25, 17.992], [3.628, 2.807, 17.001], [3.372, 7.457, 18.782], [10.085, 6.036, 14.689], [4.238, 1.045, 10.527], [4.789, 4.696, 14.625], [2.941, 5.383, 14.434], [6.244, 2.545, 20.254], [9.854, 0.172, 12.609], [9.692, 4.712, 13.307], [3.723, 9.599, 20.15]]}, "run_times": ["melt and quench of 2 cells with the learned potential PET-MAD, 64 runs (165 atoms): 2,189 to 5,012 s each on 4 vCPUs (AMD EPYC, Intel Xeon).", "r²SCAN relaxation, 127 runs (165 atoms): 136 to 1,533 s each on 16 vCPUs (AMD EPYC, Intel Xeon).", "HSE06 single point, 4 runs (165 atoms): 758 to 1,166 s each on 16 vCPUs (Intel Xeon)."]}